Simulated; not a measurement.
{"formula": "RuCuZn3", "space_group": "Cmcm", "property": "orbital make-up of the electronic states", "method": {"name": "r²SCAN, with Löwdin's projections of the states", "program": "our DFT code", "known_error": "In our tests on 61 crystals, our DFT code and VASP agreed within 0.05 eV on a centre and 1 point on a share nine times in ten, but another choice of orbitals often changes a share by 10 to 60% of itself, and typically moves a centre by 0.1 eV, or by 0.3 for an early metal's d and 0.7 for a metal's p."}, "notes": ["Our DFT code projects the states on free atoms' orbitals, made orthogonal by Löwdin's method, and our own script averages over energy, so counts and shares are approximate.", "A shell's centre is the mean energy of the middle 80% of its filled states, over all its element's atoms, and its marks are the means around their 10% and 90% points. Its count includes its share of the bonds, so a formally empty shell has one too.", "In our tests against measurement (in arXiv:1505.05245 and arXiv:2007.11150), r²SCAN put the d states of Zn and Cd 1.6 to 3.2 eV too high.", "Energies are from the Fermi level, and states are counted down to −12 eV, or −17 for Zn 3d. A shell may have gaps between its marks, so its centre is a mean and needn't be a level. Weight in a distant band can pull a mark far out, and the centre too.", "Densities of states are of both spins, and are converged to about 5%, except beside narrow peaks and in dips. Those at the Fermi level are averaged over about 0.1 eV, so beside a steep edge they take in its tail."], "caution": "Some of these results are doubtful; see the notes after them.", "values": {"filled_shells": {"Ru 4d": {"electrons_per_atom": 8.1, "centre_eV": -2.08, "lower_mark_eV": -5.3, "upper_mark_eV": -0.7}, "Cu 3d": {"electrons_per_atom": 9.8, "centre_eV": -3.42, "lower_mark_eV": -4.5, "upper_mark_eV": -2.3}, "Zn 3d": {"electrons_per_atom": 10.0, "centre_eV": -7.63, "lower_mark_eV": -8.2, "upper_mark_eV": -7.0}}, "states_at_the_fermi_level_per_eV_per_atom": 0.37, "mean_states_per_eV_per_atom_in_ranges_from_the_fermi_level": {"−1.5 to 0 eV": 0.59, "−0.3 to 0 eV": 0.29, "0 to 0.3 eV": 0.38, "0 to 1.5 eV": 0.35}, "shares_at_the_fermi_level_percent": {"Ru 4d": 51, "Cu 3d": 6, "Zn 3d": 2, "the rest": 41}, "states_at_the_fermi_level_per_eV_per_atom_of_its_element": {"Ru 4d": 0.95, "Cu 3d": 0.1, "Zn 3d": 0.012}}, "structure": {"cell": {"a": 4.145, "b": 15.31, "c": 4.141}, "sites": [["Ru", "4c", 0, 0.151, 0.25], ["Cu", "4c", 0, 0.3458, 0.25], ["Zn", "4c", 0, 0.5572, 0.25], ["Zn", "4c", 0, 0.7506, 0.25], ["Zn", "4c", 0, 0.9497, 0.25]], "relaxed_in": "r²SCAN", "starting_structure": "a calculated one from the Alexandria database"}, "ground_state": {"method": "r²SCAN", "program": "our DFT code", "energy_above_hull_meV_per_atom": 88, "magnetic_order": "none"}, "notes_on_the_results": {"notes": ["Within 1.5 eV of the Fermi level the density of states, per eV and atom and averaged over about 0.1 eV, is highest (1.16) at −0.90 eV. Within 1.5 eV of the Fermi level it is lowest (0.25) at −0.25 eV.", "The rest of the states lies in shells that aren't named, such as most elements' outer s, or in no orbital, as between the atoms. At the Fermi level it is so large that the named shells are a poor description. Most metals' empty p shells aren't projected on, so their neighbours' counts and shares take in part of that weight."]}, "run_times": {"this_property": ["Our DFT code, r²SCAN single point with density of states (10 atoms, 9×9×9 k-mesh, 16×16×16 k-mesh for the density of states): 99 s on 16 vCPUs (Intel Xeon)."]}}